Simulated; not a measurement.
{"formula": "Sr2GaAlSe5", "space_group": "Cmc2_1", "property": "point defect", "of": {"defect": "Mg on Ga's site"}, "method": {"name": "HSE06 supercell at one k-point, with the atoms held where r²SCAN+rVV10 left them after a search in PBEsol, and corrected for its size", "program": "VASP 6.6.1, with our DFT code for the band gap and the permittivities, and pydefect 0.10.1 for the correction", "known_error": "Only two deep acceptors' levels were checked, which were 0.06 and 0.13 eV deeper than measured; it binds localised holes less deeply than our study in r²SCAN, by up to 2 eV in the widest gaps."}, "notes": ["Charges from +1 to −1 were calculated, in a supercell of 54 atoms whose images lie 11.0 Å apart. There, at one mean-value k-point, away from Γ, VASP relaxed nine defect structures with PBEsol, and then, with r²SCAN+rVV10, the best at each charge that the defect held. A relaxation stops, often at its first step in the second functional, once it is predicted to gain under 4 meV more in the first or 8 meV in the second, and that gain is counted. One that runs out of steps may have up to 50 meV left. The size correction (after Kumagai and Oba) uses a static permittivity of 12.5 to 16.3 by axis.", "This Mg has no valence electron left to give once the defect's charge is −1, so at +1 the further holes are on the host's atoms. Only the nearest neighbours are listed, so longer bonds may be left out.", "The remaining notes are on the crystal's structure and ground state.", "The gap in r²SCAN+rVV10 is typically 20 to 30% too narrow, by our tests."], "caution": "Some of these results are doubtful; see the notes after them.", "values": {"host_band_gap_eV": 2.27, "stable_charges": null, "transition_levels": [{"charges": "+1/0", "above_valence_band_eV": null, "below_conduction_band_eV": null}, {"charges": "0/-1", "above_valence_band_eV": null, "below_conduction_band_eV": null}]}, "structure": {"cell": {"a": 3.889, "b": 18.713, "c": 12.404}, "sites": [["Sr", "4a", 0, 0.1156, 0], ["Sr", "4a", 0, 0.1231, 0.3794], ["Ga", "4a", 0, 0.4371, 0.2329], ["Al", "4a", 0, 0.2265, 0.6575], ["Se", "4a", 0, 0.0429, 0.6222], ["Se", "4a", 0, 0.2835, 0.0216], ["Se", "4a", 0, 0.3114, 0.2926], ["Se", "4a", 0, 0.3525, 0.687], ["Se", "4a", 0, 0.4956, 0.4007]], "relaxed_in": "r²SCAN+rVV10", "starting_structure": "a calculated one from the Alexandria database"}, "ground_state": {"method": "r²SCAN+rVV10", "program": "our DFT code", "energy_above_hull_meV_per_atom": 67, "magnetic_order": "none"}, "notes_on_the_results": {"notes": ["VASP then ran HSE06 on three of the defect's structures and on the perfect cell, with the atoms held. Those are the states that were stable in r²SCAN or might become so, and the hybrid hasn't tested any other charge. The valence-band top is the perfect cell's highest level, moved by r²SCAN's step from its k-point to the true top, and the gap of 2.3 eV is HSE06's by our DFT code.", "As the Fermi level rises through the gap, the defect's charge seems to go from +1 to 0, then −1. (+1/0) isn't settled: at a charge of 0, the study in r²SCAN, with self-interaction taken out, traps its hole, and the hybrid binds it less than that study does, and by under 0.6 eV if at all, on a structure from that study. The charge of +1 may not be stable at all, since the state at a charge of 0 may lie lower. (0/−1) isn't settled: at a charge of 0, the study in r²SCAN, with self-interaction taken out, traps its hole, and the hybrid binds it less than that study does, and by under 0.6 eV if at all, on a structure from that study. Whatever that state's energy, the charges +1 and −1 cross 0.20 eV above the valence-band top and 2.06 eV below the conduction-band bottom, so the acceptor level is at least that deep.", "Counting from the valence-band top, the study from r²SCAN+rVV10's energies, in the same gap, has (0/−1) at 0.40 eV. That study's energy at a charge of 0 isn't plain r²SCAN's, whose self-interaction tends to spread a carrier. The trapped hole's energy is taken from its orbital, as calculated in the same structure without that carrier.", "At a charge of −1, it has 4 Se at 2.46 to 2.59 Å, where Ga had 4 Se at 2.35 to 2.46 Å. At a charge of +1, it has 4 Se at 2.44 to 2.59 Å, where Ga had 4 Se at 2.35 to 2.46 Å, and lies 0.5 Å off the site, and one Se atom has moved 0.9 Å off its site, and two Se have formed a bond of 2.47 Å.", "With self-interaction taken out, the study in r²SCAN traps a hole 0.40 eV from the valence-band top, at a charge of 0. Methods can differ by half an eV or more on such a carrier, even on one structure.", "These further numbers aren't settled. A state at a charge of 0 isn't counted, since a carrier is bound less than in r²SCAN with its self-interaction taken out. If it is counted, then by HSE06's own states, at +1, 0 and −1, (+1/0) lies 0.17 eV above the valence-band top, and (0/−1) lies 0.24 eV above the valence-band top.", "No starting structure put a second hole into the first one's distortion, so a state with two may lie lower than any here, which would deepen its level or add one."]}, "run_times": {"this_property": ["Our DFT code, r²SCAN single point, 2 runs (18 atoms): 13 s (20 k-points) and 39 s (80 k-points) on 4 vCPUs (AMD EPYC).", "Our DFT code, r²SCAN single point with band energies (18 atoms, 20 k-points, bands at 48 k-points): 17 s on 16 vCPUs (AMD EPYC).", "Our DFT code, r²SCAN single point with band energies, 2 runs (18 atoms): 20 s (20 k-points, bands at 8 k-points) and 31 s (81 k-points, bands at 4 k-points) on 4 vCPUs (AMD EPYC).", "Our DFT code, HSE06 single point with band energies (18 atoms, 20 k-points, bands at 1 k-point): 3.3 min on 16 vCPUs (AMD EPYC).", "Our DFT code, r²SCAN DFPT Γ-point phonons, permittivity and Born charges with their ground state (18 atoms, 40 k-points, further k-points of its own for the field's response): 2.8 min on 16 vCPUs (AMD EPYC).", "pydefect, finite-size charge corrections, 17 runs: 2 to 4 s each on 4 vCPUs, summing to 45 s.", "Its runs, timed or not, include those on the perfect crystal, and the semilocal search for the defect's structures."]}}